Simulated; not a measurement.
{"formula": "UPuN2", "space_group": "R-3m", "property": "relaxed structure and formation energy", "method": {"name": "r²SCAN", "program": "dft", "known_error": "On compounds of Pa to Cm in our tests, with or without rVV10, it missed over 50 measured formation enthalpies by 0.07 to 0.08 eV per atom and 147 volumes by 2.2% on average."}, "notes": ["A learned potential took the relaxation's first steps, and DFT finished it. No distortion of lower symmetry was looked for, except any that an order of spins or orbitals brings, so the crystal may be unstable against one.", "The values with spin–orbit coupling rest on a further run, with no atom moved and the spins started along c. All the others leave it out. With Pa to Cm we haven't tested the coupling's effect on the formation energy against measurement, and it can differ much between functionals and between programs.", "The hull is built from a list of measured and predicted phases of these elements, in the same method. Most of those were relaxed by a learned potential and then loosely by DFT, which in a few left the potential's cell as it was.", "In our tests the cohesive energies of Th to Cm missed by up to 1 eV per atom.", "The density takes Pu's mass number as 244.", "The states at the Fermi level are averaged over about 0.1 eV.", "The relaxed crystal is itself among the listed phases, one from the Materials Project.", "A partly filled 5f shell has several states in r²SCAN, and a calculation can end in one that is up to 0.1 eV per atom above the lowest, with another gap and another ranking of the magnetic orders. In our tests, r²SCAN's volumes for metals with moments on uranium, plutonium or americium ran from 6% too small to 15% too large. In our tests against measurement, r²SCAN bound U₂N₃ too strongly, by 0.12 to 0.15 eV per atom, though it had UN's formation energy right.", "The moments on uranium and plutonium are the spins alone, without the orbital moment, which opposes the spin and is usually as large or larger. The real moments on uranium and plutonium, and their order, may be quite different, and in many such metals they vanish. With five 5f electrons plutonium's real moment is about 1 μB at most, and with six it is zero, so a larger spin here doesn't mean a larger real moment.", "Uranium and plutonium have no stable isotopes, so this crystal is radioactive.", "r²SCAN can give a metal moments that are too large, or that the real one lacks, and can choose the wrong order."], "caution": "Some of these results are doubtful; see the notes after them.", "structure": {"cell": {"a": 3.456, "c": 17.334}, "sites": [["U", "3a", 0, 0, 0], ["Pu", "3b", 0, 0, 0.5], ["N", "6c", 0, 0, 0.2571]], "relaxed_in": "r²SCAN", "before_relaxation": {"source": "a calculated one from the Materials Project", "space_group": "R-3m", "cell": {"a": 3.448, "c": 17.307}, "sites": [["U", "3a", 0, 0, 0], ["Pu", "3b", 0, 0, 0.5], ["N", "6c", 0, 0, 0.2558]]}}, "values": {"formation_energy_eV_per_atom": -1.571, "energy_above_hull_meV_per_atom": 0, "cohesive_energy_eV_per_atom": 6.14, "band_gap_eV": 0.0, "states_at_fermi_level_per_eV_per_atom": 1.09, "unenhanced_sommerfeld_coefficient_mJ_per_K2_per_mol_of_atoms": 2.56, "density_g_per_cm3": 14.17, "volume_Å3_per_atom": 14.94, "magnetic_order": "ferrimagnetic", "kind_of_order_is_decided_in_this_method": true, "net_moment_μB_per_formula_unit": 3.63, "formation_energy_with_spin_orbit_eV_per_atom": -1.611, "band_gap_with_spin_orbit_eV": 0.0, "dimensions_of_bonding": 3, "is_polar": false, "nearest_neighbours_Å": {"U–N": 2.39, "Pu–N": 2.54}, "neighbours": {"U": "6 N at 2.39 Å, 6 U at 3.46 Å and 6 Pu at 3.51 Å [UN₆ octahedron]", "Pu": "6 N at 2.54 Å, 6 Pu at 3.46 Å and 6 U at 3.51 Å [PuN₆ octahedron, angles 86 to 94°]", "N": "3 U at 2.39 Å and 3 Pu at 2.54 Å"}, "lowest_mixture_of_other_formulas": [{"formula": "UPu3N4", "space_group": "P2/c", "share_of_atoms": 0.667, "formation_energy_eV_per_atom": -1.581, "structure_is_from": "Alexandria"}, {"formula": "UN", "space_group": "R-3m", "share_of_atoms": 0.333, "formation_energy_eV_per_atom": -1.516, "structure_is_from": "the Materials Project"}], "energy_above_that_mixture_meV_per_atom": -12}, "notes_on_the_results": {"notes": ["Through its 6 N, U shares edges with 6 U and 6 Pu, and corners with 6 Pu. Through its 6 N, Pu shares edges with 6 U and 6 Pu, and corners with 6 U.", "The formation energy is relative to α-U, distorted δ-Pu (not its usual form, antiferromagnetic in r²SCAN, unlike the real metal) and N₂ molecules.", "Another structure of this formula, one from the Materials Project in space group P4/mmm, lies 38 meV per atom above the crystal.", "DFT can miss strong correlation in the 5f bands of uranium and plutonium, so the real states at the Fermi level may be quite different."]}, "run_times": {"relaxation_and_ground_state": ["r²SCAN single point, 20 runs (spin-polarised): from 12 s (4 atoms, 196 k-points, light settings) to 5.0 min (8 atoms, 128 k-points, light settings) on 4 vCPUs (Intel Xeon), summing to 23 min.", "r²SCAN single point, 5 runs (16 atoms, spin-polarised, light settings): from 22 s to 2.1 min (both of those: 200 k-points) on 16 vCPUs, summing to 5.5 min.", "r²SCAN relaxation, 5 runs (spin-polarised): from 54 s (4 atoms, 864 k-points, 7 steps) to 7.7 min (8 atoms, 336 k-points, 7 steps) on 16 vCPUs (Intel Xeon), summing to 17 min.", "r²SCAN relaxation (4 atoms, 784 k-points, spin-polarised, 5 steps): 2.1 min on 4 vCPUs (Intel Xeon).", "r²SCAN single point with band energies (4 atoms, 4,000 k-points, bands at 396 k-points, spin-polarised): 55 s on 16 vCPUs (Intel Xeon).", "r²SCAN single point with density of states (4 atoms, 2,916 k-points, spin-polarised): 59 s on 16 vCPUs (Intel Xeon).", "r²SCAN+SOC single point with density of states (4 atoms, 2,916 k-points): 3.0 min on 16 vCPUs (Intel Xeon).", "Together these used 9.0 vCPU-hours."]}}